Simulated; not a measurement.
{"formula": "V12Sn3P", "space_group": "Pmmm", "property": "a calculation that gave no result", "of": {"calculation": "magnetocrystalline anisotropy", "settings": {"functional": "r2SCAN", "self-consistent": false}}, "method": {"name": "magnetocrystalline anisotropy, for the crystal as relaxed in r²SCAN", "program": "dft"}, "notes": ["The remaining notes are on the crystal's structure and ground state.", "r²SCAN can give a metal moments that are too large, or that the real one lacks, and can choose the wrong order."], "caution": "The crystal's structure or ground state is in some doubt; see the notes after the results.", "structure": {"cell": {"a": 4.865, "b": 4.875, "c": 9.814}, "sites": [["V", "2m", 0, 0.2465, 0], ["V", "2n", 0, 0.2664, 0.5], ["V", "2s", 0.5, 0, 0.1259], ["V", "2s", 0.5, 0, 0.3844], ["V", "4x", 0.2621, 0.5, 0.2688], ["Sn", "1f", 0.5, 0.5, 0], ["Sn", "2q", 0, 0, 0.2535], ["P", "1h", 0.5, 0.5, 0.5]], "relaxed_in": "r²SCAN", "starting_structure": "a calculated one, made by putting other elements into a structure from the Materials Project or the Crystallography Open Database and relaxing it with the learned potential PET-OMat"}, "ground_state": {"method": "r²SCAN", "program": "dft", "energy_above_hull_meV_per_atom": 61, "magnetic_order": "antiferromagnetic"}, "notes_on_the_results": {"notes": ["The anisotropy is not settled, since the spins' response to spin–orbit coupling comes out unstable. An unstable response may be the method's fault, or the calculated collinear order may be no minimum.", "The remaining notes are on the crystal's structure and ground state.", "In its magnetic order, a distortion strains the crystal by up to 0.7% and shifts atoms by up to 0.07 Å, which is averaged out in the structure that is given."]}, "run_times": {"this_calculation": ["r²SCAN single point with force-theorem magnetic anisotropy, stopped by an error, 3 runs (16 atoms, 160 k-points, spin-polarised): 2.5 to 7.5 min each on 16 vCPUs, summing to 16 min."]}}